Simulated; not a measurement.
{"formula": "YTaO2(TeO3)2", "space_group": "Cmce", "property": "electric field gradients and quadrupole couplings", "method": {"name": "r²SCAN", "program": "dft", "known_error": "In our tests on 74 crystals, 83 quadrupole couplings of various elements lay typically 10% from the measured ones, and within 25% four times in five, though small ones can be far off."}, "notes": ["The gradients are for atoms at rest. Vzz is the tensor's principal value of largest size. A coupling is the size of eQVzz/h, for the isotope's tabulated quadrupole moment Q (Stone, IAEA, INDC(NDS)-0833, 2021). A site's number counts its element's sites in the structure's order.", "Spin–orbit coupling is left out, which can move the gradients at and beside Ta and Te. In our tests it moved some heavy elements' by next to nothing, and Bi's in Bi₂Se₃ by over half.", "The remaining notes are on the crystal's structure and ground state.", "In a wide-gap oxide of Ti, V, Nb, Ta, Mo or W, the gap in r²SCAN is typically 0 to 15% below the measured edge of absorption, by our tests."], "values": {"sites": {"Y": {"Vzz_1e21_V_per_m2": 2.71, "asymmetry": 0.41}, "Ta": {"Vzz_1e21_V_per_m2": 27.5, "asymmetry": 0.13, "isotope": "181Ta", "quadrupole_coupling_size_MHz": 2110, "highest_NQR_line_MHz": 451}, "Te1": {"Vzz_1e21_V_per_m2": -48.4, "asymmetry": 0.18}, "Te2": {"Vzz_1e21_V_per_m2": -51.0, "asymmetry": 0.16}, "O1": {"Vzz_1e21_V_per_m2": -1.98, "asymmetry": 0.5, "Vzz_axis": "along a", "isotope": "17O", "quadrupole_coupling_size_MHz": 1.22, "highest_NQR_line_MHz": 0.351}, "O2": {"Vzz_1e21_V_per_m2": 10.8, "asymmetry": 0.11, "Vzz_axis": "towards a neighbouring Te", "isotope": "17O", "quadrupole_coupling_size_MHz": 6.65, "highest_NQR_line_MHz": 1.99}, "O3": {"Vzz_1e21_V_per_m2": -3.31, "asymmetry": 0.16, "Vzz_axis": "at 85° to its shortest bond (to Ta)", "isotope": "17O", "quadrupole_coupling_size_MHz": 2.05, "highest_NQR_line_MHz": 0.612}, "O4": {"Vzz_1e21_V_per_m2": 11.6, "asymmetry": 0.18, "Vzz_axis": "towards a neighbouring Te", "isotope": "17O", "quadrupole_coupling_size_MHz": 7.19, "highest_NQR_line_MHz": 2.14}, "O5": {"Vzz_1e21_V_per_m2": 9.6, "asymmetry": 0.25, "Vzz_axis": "towards a neighbouring Te", "isotope": "17O", "quadrupole_coupling_size_MHz": 5.94, "highest_NQR_line_MHz": 1.76}, "O6": {"Vzz_1e21_V_per_m2": 9.45, "asymmetry": 0.17, "Vzz_axis": "towards a neighbouring Te", "isotope": "17O", "quadrupole_coupling_size_MHz": 5.85, "highest_NQR_line_MHz": 1.75}}}, "structure": {"cell": {"a": 7.633, "b": 7.928, "c": 21.982}, "sites": [["Y", "8d", 0.2474, 0, 0], ["Ta", "8e", 0.25, 0.0085, 0.25], ["Te", "8f", 0, 0.1781, 0.131], ["Te", "8f", 0, 0.1912, 0.3935], ["O", "8e", 0.25, 0.275, 0.25], ["O", "8f", 0, 0.0185, 0.5645], ["O", "8f", 0, 0.0245, 0.2708], ["O", "8f", 0, 0.0706, 0.0558], ["O", "16g", 0.1852, 0.0375, 0.1607], ["O", "16g", 0.1898, 0.2433, 0.9431]], "relaxed_in": "r²SCAN", "starting_structure": "a guess, made by putting other elements into another crystal's structure, and relaxing or resizing it with learned potentials"}, "ground_state": {"method": "r²SCAN", "program": "dft", "energy_above_hull_meV_per_atom": 0, "magnetic_order": "none"}, "notes_on_the_results": {"notes": ["By Löwdin's projections, O2's p orbital along the axis of Vzz holds 1.48 electrons, and the two across it 1.78 each on average; O4's p orbital along the axis of Vzz holds 1.47 electrons, and the two across it 1.79 each on average; O5's p orbital along the axis of Vzz holds 1.49 electrons, and the two across it 1.76 each on average. These counts move charge from anions to cations, so they compare only between sites with like neighbours, and to about 0.03 electron. In our tests such counts followed large changes of a gradient, but not always those of about 10%."]}, "run_times": {"this_property": ["r²SCAN single point with electric field gradients (48 atoms, 64 k-points): 22 s on 16 vCPUs (AMD EPYC).", "r²SCAN single point (48 atoms, 64 k-points): 39 s on 16 vCPUs (AMD EPYC).", "Together these used 16 vCPU-minutes."]}}